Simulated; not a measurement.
{"formula": "MgRu2Si2", "space_group": "P4/mbm", "property": "optical response and colour of a metal", "method": {"name": "r²SCAN", "program": "dft", "known_error": "In our tests on 21 metals, its reflectance near 633 nm missed the measured one by 4 percentage points in the median, but by 19 to 28 in copper, TiN and AuAl₂, and in an earlier test by 38 in VN."}, "notes": ["The spectrum is that of independent particles, without local fields or spin–orbit coupling. The free electrons' damping isn't calculated, but taken as 0.1 eV. The transitions between bands are smeared by 0.1 eV, and their lifetimes, which would smooth peaks and dips, are left out.", "A reflectance is a flat surface's at normal incidence, and the colour is that of its mirror reflection in daylight. They and ε are means over polarisations. The film is free-standing and has that mean ε, and the sunlight is AM1.5G. The sphere is far smaller than the wavelength, and a value for a range is a mean over photon energy.", "The lowest plasmon is taken as the first energy at which ε₁ rises through zero with an ε₂ under 2, or under 5 if that zero is sharp. The strongest peak of energy loss can lie far higher. Over 8 eV ε₁ often grazes zero, so the plasmon can be many eV wide, and another zero could have counted. Its energy hasn't been tested against measurement."], "structure": {"cell": {"a": 6.959, "c": 2.84}, "sites": [["Mg", "2a", 0, 0, 0], ["Ru", "4h", 0.1549, 0.6549, 0.5], ["Si", "4g", 0.3631, 0.8631, 0]], "relaxed_in": "r²SCAN", "starting_structure": "a calculated one from the Open Quantum Materials Database"}, "values": {"unscreened_plasma_energy_of_free_electrons_eV": 4.63, "least_unscreened_plasma_energy_over_polarisations_eV": 4.53, "polarisation_of_plasmon_and_onset": "none, as they are those of the mean ε", "lowest_plasmon_eV": 21.11, "interband_onset_eV": null, "reflectance_percent": {"450 nm": 48, "550 nm": 49, "633 nm": 47, "650 nm": 47}, "permittivity_at_633_nm": {"ε1": 0.81, "ε2": 14}, "interband_ε2": {"0.5 eV": 55, "0.75 eV": 25, "1 eV": 29, "1.25 eV": 19, "1.5 eV": 17, "2 eV": 13, "3 eV": 8.7, "5 eV": 7.1}, "colour_CIELAB": {"L*": 75, "a*": -2, "b*": 2, "C*": 3}, "sunlight_absorbed_by_an_opaque_piece_percent": 45, "daylight_through_a_10_nm_film_percent": 34, "width_of_hyperbolic_range_eV": 0.0, "absorption_of_a_small_sphere_in_water_um2_per_um3": {"400 to 700 nm": 19, "700 to 1350 nm": 7.5}, "mean_interband_ε2_from_800_to_2500_nm": 26}, "ground_state": {"method": "r²SCAN", "program": "dft", "energy_above_hull_meV_per_atom": 32, "magnetic_order": "none"}, "notes_on_the_results": {"notes": ["The free electrons' plasma energy is 4.63 eV (4.5 across c and 4.8 along c). The mean ε₁ first rises through zero at 1.85 eV, but with an ε₂ of 13 that is too damped to count as a plasmon. The lowest zero that is sharp, or has little loss, is the plasmon at 21.11 eV. By axis, the lowest plasmons are: none under 8 eV (a zero at 3.21 eV is too damped) across c and 1.24 eV along c.", "Up to 8 eV, the mean ε₂ of the transitions between bands has a local peak of 15 at 6.8 eV. It is already over 1 at 0.3 eV, the lowest energy that is looked at, so no onset is given. A clear window, in which it stays under 1 just above the plasmon, is looked for only where the plasmon lies under 5 eV.", "At 633 nm, by axis, ε is −3.3 + 17i across c and 9.0 + 6.3i along c. Depending on the polarisation, it reflects 55% across c and 31% along c, a contrast of 24 points.", "Between 0.5 and 5 eV, a small sphere of it in water absorbs with its most prominent peak at 3.10 eV, where its cross-section for each volume is 35 μm² per μm³ and ε is −1.0 + 6.5i for the polarisation that absorbs most. The sphere's plasmon needs ε₁ near −3.5 and a small ε₂.", "From 1.25 eV to 3.21 eV, ε₁ is negative for one polarisation and positive for another, and that is the widest of several such stretches. But to count as hyperbolic it has to be larger in size than ε₂ in both, and no such range is 0.05 eV wide. Within that stretch it comes nearest at 1.60 eV, where ε is −9.1 + 21i across c and 7.5 + 4.9i along c."]}, "run_times": {"this_property": ["r²SCAN single point with independent-particle optics (10 atoms, 450 k-points, 225-point k-mesh for the optics, 117 bands, k·p interpolation between the k-points): 49 s on 4 vCPUs (AMD EPYC)."]}}